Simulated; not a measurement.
{"material": "amorphous Si₈₂Na₁₀Zr₈ oxide", "family": "silicate glasses and oxynitrides", "design": {"base": "Si", "second": "Zr", "second_percent": 8, "third": "Na", "third_percent": 10, "fourth": null, "fourth_percent": 0, "nitrogen": 0}, "nominal_atomic_percent": {"Na": 3.51, "O": 64.91, "Si": 28.77, "Zr": 2.81}, "method": "One cell of this glass, which learned potentials quenched from the melt and DFT then relaxed. One cell's values scatter about the glass's. Springs kept the hot anions from pairing. So fast a quench leaves more disorder than a real glass has, and the composition may really crystallise or unmix. VASP then calculated the cells in r²SCAN+rVV10 at one k-point, without spin. A cell counts as relaxed if no force is over 0.15 eV/Å. A learned potential proposes how the ions follow a strain or a field, and directions in which it slides are pinned. That can leave one cell's modulus a fifth too high. The moduli are Voigt's averages, an upper bound. Neighbours are counted within 1.32 times the cation's usual distance to its three nearest anions, and their means are over the cations. The mean bond length averages each kind of bond's median. The formation energy is from the elements' crystals and molecules, whose runs had their own cutoff and k-meshes, with no correction. The electrons' responses are plain r²SCAN's. The spectrum is of independent electrons on a finer mesh, with the empty bands raised by HSE06's shift. Tauc's line is fitted where α is 30,000 to 200,000 per cm, and no gap is given where it ends well below the cells' lowest transitions. The index is at 633 nm, from ε∞ in a finite field, with that spectrum's dispersion.", "check_against_measurements": {"summary": "Against measurements on dense films and bulk glasses of oxides and oxynitrides, this method's mean error, and its root-mean-square error in a change, were: density 1% low and 5% (45 cases); Young's modulus 18% low and 21% (29 cases); index 1% high and 3% (34 cases); dielectric constant κ 3% low and 37% (76 cases); Tauc gap 13% low and 23% (31 cases, and 1 with no value). Over amorphous materials of all sorts, they were 1% high and 2% for 50 bond lengths, and 1% high and 13% for 53 coordination numbers. No formation energy or thermal conductivity was compared.", "properties": {"density": {"bar": "met", "least_change_taken_as_resolved": "12%"}, "Young's modulus": {"bar": "missed, with an error in a change of 21% (23% among films), against a bar of 11% and 64% for predicting no change", "least_change_taken_as_resolved": "26%"}, "refractive index": {"bar": "missed, with an error in a change of 4.1% among films, against a bar of 3.5% and 19% for predicting no change", "least_change_taken_as_resolved": "7%"}, "dielectric constant κ": {"bar": "missed, with an error in a change of 37% (45% among films), against a bar of 15% and 90% for predicting no change", "least_change_taken_as_resolved": "45%"}, "Tauc gap": {"bar": "missed, with an error in a change of 23%, against a bar of 9% and 39% for predicting no change", "least_change_taken_as_resolved": "26%"}, "mean bond length": {"bar": "missed, with an error in a change of 2.7% among films, against a bar of 2% and 22% for predicting no change", "least_change_taken_as_resolved": "4%"}, "mean coordination number": {"bar": "missed, with an error in a change of 13% (15% among films), against a bar of 10% and 69% for predicting no change", "least_change_taken_as_resolved": "17%"}}}, "atoms_in_the_cell": {"Na": 4, "O": 64, "Si": 29, "Zr": 2}, "density_g_per_cm3": 2.331, "youngs_modulus_gpa": 71.232, "mean_coordination": 4.143, "mean_bond_length_angstrom": 1.755, "formation_energy_ev_per_atom": -2.961, "static_dielectric_constant": 4.471, "refractive_index": 1.489, "tauc_gap_ev": 5.533, "bulk_modulus_gpa": 37.721, "shear_modulus_gpa": 30.049, "electronic_dielectric_constant": 2.19, "hse06_gap_between_levels_at_gamma_ev": 5.754, "failures": [], "structure_from_the_learned_potential": {"cubic_cell_side_angstrom": 11.46, "positions_angstrom": {"Na": [[3.86, 3.702, 0.48], [2.376, 7.784, 6.897], [10.936, 6.141, 4.358], [8.909, 8.881, 5.888]], "O": [[2.352, 6.866, 1.214], [1.933, 0.465, 2.145], [0.788, 11.008, 7.041], [7.119, 0.608, 6.839], [0.296, 5.224, 2.033], [7.656, 2.77, 2.964], [5.35, 7.127, 3.253], [5.361, 3.559, 4.058], [6.44, 6.566, 5.631], [4.91, 8.68, 1.05], [1.176, 11.214, 4.513], [11.304, 7.512, 1.069], [7.513, 0.651, 9.357], [7.376, 1.292, 0.521], [2.497, 1.418, 6.174], [9.107, 2.455, 10.391], [6.537, 10.31, 2.591], [1.988, 6.019, 8.417], [4.147, 8.075, 5.396], [8.86, 2.003, 5.169], [0.835, 5.592, 10.911], [5.033, 0.135, 8.65], [4.966, 4.523, 9.291], [4.058, 3.6, 6.776], [8.035, 4.488, 4.845], [9.216, 11.3, 11.128], [9.69, 4.117, 0.799], [1.43, 3.742, 6.769], [0.352, 9.721, 11.225], [0.458, 2.689, 1.72], [6.009, 2.515, 8.112], [5.495, 10.161, 4.966], [8.037, 10.924, 4.771], [5.187, 11.251, 0.538], [7.265, 9.567, 0.26], [5.309, 2.157, 1.875], [9.321, 8.856, 10.3], [4.045, 5.612, 4.956], [10.334, 9.34, 7.81], [0.255, 0.797, 0.085], [2.043, 11.14, 9.855], [9.065, 6.838, 5.333], [9.73, 9.477, 1.386], [3.055, 10.28, 6.095], [0.93, 6.274, 5.984], [6.902, 6.24, 9.501], [5.137, 2.052, 10.783], [10.1, 3.662, 3.38], [11.454, 7.556, 9.4], [6.066, 1.032, 4.085], [3.34, 2.468, 8.864], [9.017, 7.274, 8.322], [5.154, 5.765, 0.073], [10.965, 11.416, 9.213], [2.601, 1.922, 0.137], [9.701, 0.125, 6.758], [0.751, 9.594, 2.434], [3.191, 9.909, 3.523], [9.172, 5.049, 9.784], [3.782, 4.904, 2.42], [7.976, 5.215, 7.285], [7.152, 4.153, 11.068], [2.783, 3.398, 4.492], [11.275, 5.124, 8.302]], "Si": [[5.93, 9.888, 1.126], [2.697, 3.032, 6.077], [5.084, 6.834, 4.806], [3.986, 9.622, 4.937], [0.551, 11.132, 10.437], [8.777, 3.955, 10.912], [5.778, 1.333, 0.567], [0.889, 6.292, 0.938], [10.059, 8.265, 9.012], [1.349, 1.517, 1.03], [4.606, 3.307, 8.281], [1.886, 11.416, 5.957], [6.365, 0.944, 8.248], [3.954, 4.374, 3.915], [10.803, 10.897, 7.711], [10.842, 3.87, 1.931], [1.771, 10.658, 3.109], [6.55, 10.961, 4.055], [1.035, 5.264, 7.169], [8.838, 9.79, 0.06], [8.423, 0.631, 5.897], [6.043, 5.157, 10.342], [0.634, 6.059, 9.374], [8.319, 1.083, 10.673], [8.28, 5.896, 8.703], [6.106, 2.411, 3.254], [7.931, 5.84, 5.752], [11.304, 9.113, 1.174], [8.698, 3.244, 4.113]], "Zr": [[4.322, 6.791, 1.556], [3.626, 0.906, 9.966]]}}, "structure_relaxed_by_dft": {"cubic_cell_side_angstrom": 11.46, "positions_angstrom": {"Na": [[3.818, 3.739, 0.424], [2.403, 7.755, 6.922], [10.902, 6.126, 4.368], [8.921, 8.893, 5.968]], "O": [[2.346, 6.874, 1.211], [1.944, 0.469, 2.16], [0.803, 11.01, 7.051], [7.133, 0.594, 6.834], [0.288, 5.236, 2.056], [7.653, 2.758, 2.98], [5.341, 7.12, 3.254], [5.36, 3.586, 4.046], [6.402, 6.511, 5.642], [4.901, 8.697, 1.055], [1.173, 11.187, 4.518], [11.296, 7.511, 1.045], [7.523, 0.675, 9.353], [7.378, 1.318, 0.513], [2.503, 1.413, 6.159], [9.122, 2.472, 10.392], [6.51, 10.37, 2.569], [1.986, 5.981, 8.428], [4.143, 8.065, 5.405], [8.885, 1.993, 5.176], [0.83, 5.554, 10.931], [5.046, 0.138, 8.654], [4.98, 4.528, 9.272], [4.048, 3.604, 6.763], [8.047, 4.478, 4.858], [9.218, 11.309, 11.124], [9.694, 4.124, 0.811], [1.424, 3.736, 6.743], [0.35, 9.721, 11.211], [0.472, 2.701, 1.724], [6.01, 2.516, 8.084], [5.507, 10.139, 4.954], [8.04, 10.927, 4.751], [5.184, 11.272, 0.491], [7.263, 9.579, 0.259], [5.306, 2.138, 1.889], [9.324, 8.853, 10.31], [3.993, 5.613, 4.931], [10.382, 9.331, 7.844], [0.258, 0.792, 0.11], [2.046, 11.152, 9.861], [9.026, 6.856, 5.333], [9.734, 9.49, 1.389], [3.073, 10.285, 6.094], [0.902, 6.284, 6.004], [6.905, 6.256, 9.498], [5.137, 2.097, 10.777], [10.102, 3.654, 3.387], [11.451, 7.512, 9.428], [6.049, 1.045, 4.125], [3.35, 2.465, 8.861], [9.025, 7.284, 8.32], [5.15, 5.777, 0.06], [10.966, 11.443, 9.218], [2.61, 1.923, 0.141], [9.706, 0.081, 6.749], [0.763, 9.588, 2.42], [3.199, 9.9, 3.52], [9.184, 5.078, 9.8], [3.77, 4.901, 2.389], [7.98, 5.212, 7.295], [7.162, 4.169, 11.063], [2.781, 3.378, 4.465], [11.27, 5.086, 8.31]], "Si": [[5.919, 9.914, 1.109], [2.695, 3.025, 6.055], [5.062, 6.816, 4.806], [3.993, 9.61, 4.935], [0.552, 11.144, 10.443], [8.789, 3.97, 10.918], [5.777, 1.361, 0.555], [0.882, 6.289, 0.944], [10.075, 8.253, 9.034], [1.361, 1.519, 1.042], [4.607, 3.309, 8.265], [1.892, 11.409, 5.957], [6.376, 0.947, 8.238], [3.937, 4.372, 3.887], [10.819, 10.895, 7.723], [10.848, 3.871, 1.941], [1.778, 10.65, 3.109], [6.543, 10.974, 4.052], [1.027, 5.248, 7.172], [8.838, 9.799, 0.063], [8.436, 0.616, 5.892], [6.047, 5.164, 10.334], [0.631, 6.016, 9.389], [8.329, 1.099, 10.671], [8.286, 5.907, 8.707], [6.096, 2.413, 3.268], [7.914, 5.832, 5.76], [11.304, 9.113, 1.165], [8.702, 3.233, 4.123]], "Zr": [[4.318, 6.801, 1.549], [3.641, 0.901, 9.971]]}}, "run_times": ["melt and quench on the learned potential PET-MAD-S 1.6 (with VASP's single points, to correct its pressure), 6 runs (99 to 102 atoms): 5,955 to 6,987 s each on 4 vCPUs (AMD EPYC).", "r²SCAN+rVV10 relaxation in VASP, 6 runs (99 to 102 atoms): 425 to 2,200 s each on 16 vCPUs (AMD EPYC, Intel Xeon).", "r²SCAN response to a field in VASP, 4 runs (99 to 102 atoms): 851 to 2,695 s each on 16 vCPUs (AMD EPYC, Intel Xeon).", "r²SCAN response to a field in VASP (again, by damped steps, as the Born charges had missed their sum rule), 3 runs (99 to 102 atoms): 1,030 to 2,460 s each on 16 vCPUs (AMD EPYC, Intel Xeon).", "r²SCAN+rVV10 force constants in VASP, 4 runs (99 to 102 atoms): 1,300 to 1,603 s each on 16 vCPUs (AMD EPYC, Intel Xeon).", "r²SCAN+rVV10 elastic constants in VASP, 6 runs (99 to 102 atoms): 1,338 to 2,558 s each on 16 vCPUs (AMD EPYC, Intel Xeon).", "HSE06 levels in VASP, 4 runs (99 to 102 atoms): 145 to 246 s each on 16 vCPUs (AMD EPYC, Intel Xeon).", "r²SCAN optical spectrum in VASP, 4 runs (99 to 102 atoms): 487 to 911 s each on 16 vCPUs (AMD EPYC, Intel Xeon)."]}